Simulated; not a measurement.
{"formula": "Ta2ZnC", "space_group": "P6_3/mmc", "property": "optical response and colour of a metal", "method": {"name": "r²SCAN", "program": "dft", "known_error": "In our tests on 21 metals, its reflectance near 633 nm missed the measured one by 4 percentage points in the median, but by 19 to 28 in copper, TiN and AuAl₂, and in an earlier test by 38 in VN."}, "notes": ["The spectrum is that of independent particles, without local fields or spin–orbit coupling. The free electrons' damping isn't calculated, but taken as 0.1 eV. The transitions between bands are smeared by 0.1 eV, and their lifetimes, which would smooth peaks and dips, are left out.", "A reflectance is a flat surface's at normal incidence, and the colour is that of its mirror reflection in daylight. They and ε are means over polarisations. The film is free-standing and has that mean ε, and the sunlight is AM1.5G. The sphere is far smaller than the wavelength, and a value for a range is a mean over photon energy. The dip is the lowest clear local minimum from 390 to 750 nm, and its place is only rough.", "The lowest plasmon is taken as the first energy at which ε₁ rises through zero with an ε₂ under 2, or under 5 if that zero is sharp. The strongest peak of energy loss can lie far higher. Over 8 eV ε₁ often grazes zero, so the plasmon can be many eV wide, and another zero could have counted. Its energy hasn't been tested against measurement."], "structure": {"cell": {"a": 3.106, "c": 13.627}, "sites": [["Ta", "4f", "1/3", "2/3", 0.5893], ["Zn", "2c", "1/3", "2/3", 0.25], ["C", "2a", 0, 0, 0]], "relaxed_in": "r²SCAN", "starting_structure": "a calculated one from the Open Quantum Materials Database"}, "values": {"unscreened_plasma_energy_of_free_electrons_eV": 2.82, "least_unscreened_plasma_energy_over_polarisations_eV": 2.7, "polarisation_of_plasmon_and_onset": "along c", "lowest_plasmon_eV": 20.26, "interband_onset_eV": null, "reflectance_percent": {"450 nm": 41, "550 nm": 51, "633 nm": 53, "650 nm": 53}, "permittivity_at_633_nm": {"ε1": 4.2, "ε2": 22}, "dip_in_reflectance": {"wavelength_nm": 420, "reflectance_percent": 40}, "interband_ε2": {"0.5 eV": 45, "0.75 eV": 47, "1 eV": 36, "1.25 eV": 30, "1.5 eV": 26, "2 eV": 22, "3 eV": 13, "5 eV": 8.0}, "colour_CIELAB": {"L*": 77, "a*": 0, "b*": 10, "C*": 10}, "sunlight_absorbed_by_an_opaque_piece_percent": 46, "daylight_through_a_10_nm_film_percent": 24, "width_of_hyperbolic_range_eV": 0.0, "absorption_of_a_small_sphere_in_water_um2_per_um3": {"400 to 700 nm": 14, "700 to 1350 nm": 4.7}, "mean_interband_ε2_from_800_to_2500_nm": 37}, "ground_state": {"method": "r²SCAN", "program": "dft", "energy_above_hull_meV_per_atom": 79, "magnetic_order": "none"}, "notes_on_the_results": {"notes": ["The free electrons' plasma energy is 2.82 eV (2.7 across c and 3.1 along c). The plasmon is given for light polarised along c, where the crystal conducts best. That polarisation's ε₁ first rises through zero at 0.36 eV, but with an ε₂ of 50 that is too damped to count as a plasmon. The lowest zero that is sharp, or has little loss, is the plasmon at 20.26 eV.", "Up to 8 eV, the mean ε₂ of the transitions between bands has local peaks of 50 at 0.6 eV, 20 at 3.4 eV and 10 at 5.9 eV. For light polarised along c, the ε₂ of the transitions between bands is already over 1 at 0.3 eV, the lowest energy that is looked at, so no onset is given. A clear window, in which it stays under 1 just above the plasmon, is looked for only where the plasmon lies under 5 eV.", "At 633 nm, by axis, ε is 6.6 + 26i across c and −0.42 + 15i along c. Depending on the polarisation, it reflects 54% across c and 50% along c, a contrast of 4 points.", "Between 0.5 and 5 eV, a small sphere of it in water absorbs with its most prominent peak at 4.72 eV, where its cross-section for each volume is 52 μm² per μm³ and ε is −1.1 + 7.6i for the polarisation that absorbs most. The sphere's plasmon needs ε₁ near −3.5 and a small ε₂.", "From 5.89 eV to 6.73 eV, ε₁ is negative for one polarisation and positive for another, and that is the widest of several such stretches. But to count as hyperbolic it has to be larger in size than ε₂ in both, and no such range is 0.05 eV wide. Within that stretch it comes nearest at 6.24 eV, where ε is −2.5 + 8.4i across c and 2.5 + 7.7i along c.", "The remaining notes are on the crystal's structure and ground state.", "Spin–orbit coupling takes the ground state's density of states at the Fermi level from 0.23 to 0.17 per eV per atom."]}, "run_times": {"this_property": ["r²SCAN single point with independent-particle optics (8 atoms, 784 k-points, 100 bands, k·p interpolation between the k-points): 61 s on 4 vCPUs (AMD EPYC)."]}}